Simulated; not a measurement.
{"formula": "La6RuPdPt2", "space_group": "R3", "property": "optical response and colour of a metal", "method": {"name": "r²SCAN", "program": "dft", "known_error": "In our tests on 21 metals, its reflectance near 633 nm missed the measured one by 4 percentage points in the median, but by 19 to 28 in copper, TiN and AuAl₂, and in an earlier test by 38 in VN."}, "notes": ["The spectrum is that of independent particles, without local fields or spin–orbit coupling. The free electrons' damping isn't calculated, but taken as 0.1 eV. The transitions between bands are smeared by 0.1 eV, and their lifetimes, which would smooth peaks and dips, are left out.", "A reflectance is a flat surface's at normal incidence, and the colour is that of its mirror reflection in daylight. They and ε are means over polarisations. The film is free-standing and has that mean ε, and the sunlight is AM1.5G. The sphere is far smaller than the wavelength, and a value for a range is a mean over photon energy.", "r²SCAN misplaces the f levels of La, so the transitions from or to them are unreliable.", "The lowest plasmon is taken as the first energy at which ε₁ rises through zero with an ε₂ under 2, or under 5 if that zero is sharp. The strongest peak of energy loss can lie far higher. Over 8 eV ε₁ often grazes zero, so the plasmon can be many eV wide, and another zero could have counted. Its energy hasn't been tested against measurement."], "structure": {"cell": {"a": 7.252, "c": 20.222}, "sites": [["La", "9b", 0.0008, 0.667, 0], ["La", "9b", 0.0062, 0.3557, 0.506], ["Ru", "3a", 0, 0, 0.9238], ["Pd", "3a", 0, 0, 0.4282], ["Pt", "3a", 0, 0, 0.0833], ["Pt", "3a", 0, 0, 0.5802]], "relaxed_in": "r²SCAN", "starting_structure": "a calculated one from the Alexandria database"}, "values": {"unscreened_plasma_energy_of_free_electrons_eV": 2.08, "least_unscreened_plasma_energy_over_polarisations_eV": 2.0, "polarisation_of_plasmon_and_onset": "along c", "lowest_plasmon_eV": 10.47, "interband_onset_eV": null, "reflectance_percent": {"450 nm": 49, "550 nm": 49, "633 nm": 51, "650 nm": 51}, "permittivity_at_633_nm": {"ε1": -0.43, "ε2": 16}, "interband_ε2": {"0.5 eV": 58, "0.75 eV": 42, "1 eV": 35, "1.25 eV": 28, "1.5 eV": 23, "2 eV": 16, "3 eV": 11, "5 eV": 6.7}, "plasmonic_quality_−ε1/ε2_at_633_nm": 0.03, "colour_CIELAB": {"L*": 76, "a*": 1, "b*": 0, "C*": 1}, "sunlight_absorbed_by_an_opaque_piece_percent": 45, "daylight_through_a_10_nm_film_percent": 29, "width_of_hyperbolic_range_eV": 0.0, "absorption_of_a_small_sphere_in_water_um2_per_um3": {"400 to 700 nm": 18, "700 to 1350 nm": 5.9}, "mean_interband_ε2_from_800_to_2500_nm": 36}, "ground_state": {"method": "r²SCAN", "program": "dft", "energy_above_hull_meV_per_atom": 66, "magnetic_order": "none"}, "notes_on_the_results": {"notes": ["The free electrons' plasma energy is 2.08 eV (2.0 across c and 2.2 along c). The plasmon is given for light polarised along c, where the crystal conducts best. That polarisation's ε₁ first rises through zero at 0.55 eV, but with an ε₂ of 55 that is too damped to count as a plasmon. The lowest zero that is sharp, or has little loss, is the plasmon at 10.47 eV.", "For light polarised along c, the ε₂ of the transitions between bands is already over 1 at 0.3 eV, the lowest energy that is looked at, so no onset is given. A clear window, in which it stays under 1 just above the plasmon, is looked for only where the plasmon lies under 5 eV.", "At 633 nm, depending on the polarisation, it reflects 50% across c and 53% along c, a contrast of 3 points.", "The absorption of a small sphere of it in water has no strong, clear peak between 0.5 and 5 eV, but rises to 83 μm² per μm³ by 5 eV. The sphere's plasmon needs ε₁ near −3.5 and a small ε₂.", "From 3.45 eV to 4.20 eV, ε₁ is negative for one polarisation and positive for another, and that is the widest of several such stretches. But to count as hyperbolic it has to be larger in size than ε₂ in both, and no such range is 0.05 eV wide. Within that stretch it comes nearest at 3.68 eV, where ε is 1.4 + 9.5i across c and −1.7 + 8.3i along c."]}, "run_times": {"this_property": ["r²SCAN single point with independent-particle optics (10 atoms, 6×6×6 k-mesh, 244 bands, k·p interpolation between the k-points): 5.4 min on 4 vCPUs (AMD EPYC)."]}}